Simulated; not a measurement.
{"formula": "RbThTe2Br", "space_group": "P2_1/m", "property": "orbital make-up of the electronic states", "method": {"name": "r²SCAN+rVV10, with Löwdin's projections of the states", "program": "our DFT code", "known_error": "In our tests on 61 crystals, our DFT code and VASP agreed within 0.05 eV on a centre and 1 point on a share nine times in ten, but another choice of orbitals often changes a share by 10 to 60% of itself, and typically moves a centre by 0.1 eV, or by 0.3 for an early metal's d and 0.7 for a metal's p."}, "notes": ["Our DFT code projects the states on free atoms' orbitals, made orthogonal by Löwdin's method, and our own script averages over energy, so counts and shares are approximate.", "A shell's centre is the mean energy of the middle 80% of its filled states, over all its element's atoms, and its marks are the means around their 10% and 90% points. Its count includes its share of the bonds, so a formally empty shell has one too.", "Energies are from the valence-band top, and states are counted down to −12 eV, or −17 for Rb 4p, Th 6d, Te 5s, Te 5p and Br 4p. A shell may have gaps between its marks, so its centre is a mean and needn't be a level. Weight in a distant band can pull a mark far out, and the centre too.", "The shares of the highest filled and the lowest empty state are means over any states that are degenerate with them. Those within 0.3 eV can differ, since a flatter band nearby can outweigh that state.", "In reality the 5f states of Th are much changed by spin–orbit coupling and by correlation, which are left out, so their figures are only a rough guide.", "The rest of the states lies in shells that aren't named, such as most elements' outer s, or in no orbital, as between the atoms. Most metals' empty p shells aren't projected on, so their neighbours' counts and shares take in part of that weight.", "The d shell of Th is wide enough to take in part of the neighbours' states, so its weight in the filled states can be too high.", "The f shell of Th is empty in the free atom, so its count is mixed in from other states, and its weight in the filled states depends much on the projection.", "r²SCAN puts the empty f levels of Th too low, so their share of the lowest empty states can be too high.", "These states are calculated without spin–orbit coupling, which would split Br 4p, Rb 4p, Te 5p, Th 5f and Th 6d.", "The remaining notes are on the crystal's structure and ground state.", "The gap in r²SCAN+rVV10 is typically 20 to 30% too narrow, by our tests."], "caution": "The crystal's structure or ground state is in some doubt; see the notes after the results.", "structure": {"cell": {"a": 9.666, "b": 4.558, "c": 9.737, "beta": 105.25}, "sites": [["Rb", "2e", 0.2278, 0.25, 0.3077], ["Th", "2e", 0.339, 0.25, 0.815], ["Te", "2e", 0.6275, 0.25, 0.385], ["Te", "2e", 0.6762, 0.25, 0.9599], ["Br", "2e", 0.0364, 0.25, 0.7167]], "relaxed_in": "r²SCAN+rVV10", "starting_structure": "a calculated one from the Alexandria database"}, "values": {"filled_shells": {"Rb 4p": {"electrons_per_atom": 6.0, "centre_eV": -10.56, "lower_mark_eV": -10.7, "upper_mark_eV": -10.3}, "Th 6d": {"electrons_per_atom": 2.3, "centre_eV": null, "lower_mark_eV": null, "upper_mark_eV": -0.8}, "Th 5f": {"electrons_per_atom": 0.6, "centre_eV": -0.95, "lower_mark_eV": -3.2, "upper_mark_eV": -0.3}, "Te 5s": {"electrons_per_atom": 1.7, "centre_eV": -9.63, "lower_mark_eV": -10.3, "upper_mark_eV": -8.9}, "Te 5p": {"electrons_per_atom": 4.6, "centre_eV": -1.22, "lower_mark_eV": -2.4, "upper_mark_eV": -0.4}, "Br 4p": {"electrons_per_atom": 5.4, "centre_eV": -2.65, "lower_mark_eV": -3.3, "upper_mark_eV": -1.8}}, "shares_within_0.3_eV_of_the_valence_band_top_percent": {"Te 5p": 80, "Th 5f": 11, "Th 6d": 4, "Br 4p": 2, "the rest": 2}, "shares_within_0.3_eV_of_the_conduction_band_bottom_percent": {"Th 6d": 64, "Th 5f": 14, "Te 5p": 11, "Te 5s": 1, "the rest": 11}, "shares_of_the_highest_filled_state_percent": {"Te 5p": 80, "Th 5f": 11, "Br 4p": 4, "Th 6d": 3, "the rest": 2}, "shares_of_the_lowest_empty_state_percent": {"Th 6d": 68, "Te 5p": 10, "Th 5f": 6, "Te 5s": 1, "the rest": 15}}, "ground_state": {"method": "r²SCAN+rVV10", "program": "our DFT code", "energy_above_hull_meV_per_atom": 47, "magnetic_order": "none"}, "notes_on_the_results": {"notes": ["Part of Th 6d lies far down, among the s bands, which pull its lower mark down to −9.1 eV, and can pull its centre too, which comes out at −2.61 eV, so neither is given as a value.", "The highest energy at which Rb 4p holds most of the states is −10.44 eV, and the next band begins 0.25 eV above that.", "The remaining notes are on the crystal's structure and ground state.", "The crystal's relaxation moved far from the starting structure."]}, "run_times": {"this_property": ["Our DFT code, r²SCAN+rVV10 single point with density of states (10 atoms, 54 k-points, 432-point k-mesh for the density of states): 44 s on 16 vCPUs (Intel Xeon)."]}}